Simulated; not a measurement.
{"step": "Ir(CH2CHCH2)* + O* → Ir* + CH2CH(CH2)O*", "face": "Ir(211)", "about": "Part of a network of reactions for the thermal atomic layer deposition of Ir on itself. The slab was cut from the crystal at rev-vdW-DF2's lattice (a = 3.859 Å), and is 8.5 Å thick, with its lowest 50% of atoms held. It has (111) terraces three atoms wide, between (100) steps. In rev-vdW-DF2's tests of this slab with Cl, CO and an adatom, a finer k-mesh than the energies' moved an energy of adsorption by up to 0.008 eV (0.4%), a wider cell (where the site was the same) by 0.009 eV (0.5%), and more held layers by 0.02 eV (1.2%), where the percentages are of those energies' mean size.", "method": "Plane-wave PAW DFT in our DFT code. rev-vdW-DF2 made the structures and vibrations, from starts that learned potentials proposed, and r²SCAN+rVV10, optB88-vdW and RPBE are single points on those structures. optB88-vdW is close kin to rev-vdW-DF2, so their agreement shows little, and RPBE has no dispersion, so it binds large fragments too weakly. A star marks what is adsorbed. Each fragment is alone in its cell on a clean face, where a film that grows is crowded and rough. Energies are electronic, with no zero-point energy unless they say so. The slab is Ir72, with its lowest 36 atoms held, in a cell of 1.09 nm² by 25 Å, with a dipole correction. Its k-mesh is 2×2 shifted for structures and 3×3 shifted for energies, which are extrapolated from a Gaussian smearing of 0.2 eV. Each energy had a search for lower electronic states. rev-vdW-DF2's also tested for a magnet, and the other methods have spin only where it found one. Wavenumbers are with the slab held still, so by the reduced mass the stretch of a bond to one of its atoms is too low, by up to about half where that atom is much the lighter. Reactants and products are each at their lowest found, and apart, from runs that aren't among those timed here. Atoms count as bonded within 1.22 times the sum of their covalent radii plus 0.1 Å, and hollows of different stacking aren't told apart.", "search": "The learned potential PET-MAD began 64 scans, and refined the lowest. Another learned potential climbed from 32 copies of the lowest tops. DFT tried 2 of the lowest paths, and a lower one may exist. Moves between sites and conformers are taken to be faster than the step. One calculator jumped between all these structures, which is the likely cause of any warning on its trajectory's energy.", "known_errors": ["Against 15 barriers of small molecules on Ru, Rh, Ir and NiAl, derived from measurements (three are those of functionals that match molecular beams, one of them RPBE), the mean absolute error was 0.41 eV (46% of the mean size) in rev-vdW-DF2, 0.50 (55%) in r²SCAN+rVV10, 0.35 (39%) in optB88-vdW and 0.16 (18%) in RPBE. On average rev-vdW-DF2 put the 7 from the gas 0.56 eV (77%) too low, the 5 splittings on the surface 0.29 eV (31%) too low and the 3 recombinations 0.28 eV (22%) too high. In rev-vdW-DF2, 29 differences between them of over 0.2 eV (0.87 on average) were 58% off, and 86% had the right sign. So rev-vdW-DF2 missed our pass mark (0.2 eV and 25%, with differences under 50% off and 85% right in sign). RPBE met it. Trends between faces are barely tested. No measured case had a halogen, a precursor or a large ligand, or was on Mo or a silicide.", "In all 26 whole reactions that were checked against tabulated enthalpies (of metal halides, carbonyls and RuO₄), all four methods put the way from the gaseous precursor to the film too far uphill, by a mean 1.6 to 1.9 eV a molecule (47% to 57% of the mean size). Their spread doesn't show this error, and how it's shared among the steps is unknown.", "A random 162 steps were searched again on PET-MAD alone, about three times as hard and from another seed. In rev-vdW-DF2 its top was over 0.1 eV lower (about 14% of a typical barrier) in 24, and that much higher in 11. Only 10 of the lower ones were converged saddles that lead to the products, and those were at most 0.5 eV lower.", "As a test of the program alone, VASP made r²SCAN+rVV10 single points on the same structures for 1099 steps of smaller fragments without spin. Its barriers differed from our DFT code's by a mean 0.004 eV (0.6% of their mean size), and by at most 0.03."], "outcome": "The top is a saddle that was converged on DFT's forces, with a negative curvature along its mode. DFT relaxations from its two sides gave the structures before and after it. Those could stop at 0.05 eV/Å, so either may be a shelf and no true minimum. It's the highest point of a path of several stages, not all of which DFT followed.", "top_above_the_reactants_eV": {"rev-vdW-DF2": 2.46, "r²SCAN+rVV10": 2.6, "optB88-vdW": 2.44, "RPBE": 2.68, "range": "0.24 eV, 9% of their mean size (0.16 eV without RPBE)"}, "reaction_energy_eV": {"rev-vdW-DF2": 1.26, "r²SCAN+rVV10": 1.36, "optB88-vdW": 1.23, "RPBE": 1.44, "range": "0.21 eV, 16% of their mean size (0.13 eV without RPBE)", "signs": "agree"}, "rates": {"about": "By transition-state theory, at kT/h over the highest in free energy of the top and the two sides, with no tunnelling, diffusion or count of equivalent paths. Where two fragments meet, a constant is per site, and is to be multiplied by both coverages. The adsorbate's atoms vibrate harmonically on a rigid slab, with imaginary modes and those under 50 cm⁻¹ raised to that, which understates the entropy of what is loosely bound.", "°C": [200, 300, 400], "forward": {"rev-vdW-DF2_zero_point_change_to_the_top_eV": -0.04, "rev-vdW-DF2_prefactor_over_the_top_at_300_°C_per_s": "3.6e+12", "log10_rate_constant_per_s": {"rev-vdW-DF2": [-13.2, -8.7, -5.5], "r²SCAN+rVV10": [-14.8, -10.0, -6.6], "optB88-vdW": [-13.0, -8.5, -5.4], "RPBE": [-15.6, -10.7, -7.2], "range": [2.6, 2.2, 1.8], "range_without_RPBE": [1.8, 1.5, 1.2]}}, "backward": {"rev-vdW-DF2_zero_point_change_to_the_top_eV": -0.08, "rev-vdW-DF2_prefactor_over_the_top_at_300_°C_per_s": "2.4e+13", "log10_rate_constant_per_s": {"rev-vdW-DF2": [1.3, 3.5, 5.1], "r²SCAN+rVV10": [0.9, 3.2, 4.8], "optB88-vdW": [1.3, 3.5, 5.0], "RPBE": [0.9, 3.2, 4.8], "range": [0.4, 0.3, 0.3], "range_without_RPBE": [0.4, 0.3, 0.3]}}}, "in_rev-vdW-DF2": {"apart": {"Ir(CH2CHCH2)*": "Ir to 5 Ir; C to 1 Ir", "O*": "O to 2 Ir", "Ir*": "Ir to 5 Ir", "CH2CH(CH2)O*": "C to 1 Ir (×2); O to 1 Ir"}, "along_the_path": {"before": {"eV_against_the_top_on_the_structures_mesh": -1.49, "parting_Ir1–C2_Å": 2.08, "forming_C5–O10_Å": 3.38, "bonded": "Ir to 5 Ir; C to 1 Ir (×2); O to 3 Ir"}, "top": {"eV_against_the_top_on_the_structures_mesh": 0.0, "parting_Ir1–C2_Å": 2.1, "forming_C5–O10_Å": 2.04, "bonded": "Ir to 5 Ir; C to 1 Ir; O to 2 Ir"}, "after": {"eV_against_the_top_on_the_structures_mesh": -1.29, "parting_Ir1–C2_Å": 2.04, "forming_C5–O10_Å": 1.42, "bonded": "Ir to 5 Ir; C to 1 Ir; O to 1 Ir"}}, "at_the_top": {"bonds_to_the_slab_Å": {"Ir1–Ir(s)": [2.56, 2.61, 2.62, 2.65, 2.76], "C7–Ir(s)": [2.16], "O10–Ir(s)": [1.99, 2.15]}, "own_bonds_Å": {"Ir1–C2": 2.1, "C2–C5": 1.47, "C5–C7": 1.45}, "bader_charge_e": -0.63, "bader_charges_e": {"Ir1": 0.08, "C2": -0.17, "C5": 0.1, "C7": -0.12, "O10": -0.76}, "work_function_eV": {"clean": 5.53, "with_it": 4.75}, "d_band_centre_of_the_bonded_atoms_when_clean_eV": -2.13, "largest_move_of_a_slab_atom_Å": 0.2, "wavenumbers_cm-1": "403i 75 103 112 143 151 170 278 367 422 445 459 493 597 711 870 918 949 1011 1028 1099 1169 1330 1365 1411 2838 2948 3003 3040 3055", "structure_Å": "Ir1 0.00 0.00 0.79; C2 -0.56 -0.84 2.63; H3 0.28 -1.35 3.12; H4 -0.73 0.16 3.09; C5 -1.82 -1.59 2.64; H6 -1.92 -2.46 3.30; C7 -2.99 -0.88 2.18; H8 -3.95 -1.41 2.32; H9 -3.04 0.15 2.55; O10 -1.67 -3.09 1.26; Ir(s) -0.98 1.07 -1.38; Ir(s) 1.17 -0.73 -1.37; Ir(s) 1.48 1.84 -0.64; Ir(s) -0.21 -2.50 0.05; Ir(s) -2.48 -0.60 0.10; Ir(s) -2.72 -3.26 -0.61"}}, "run_times": ["a search for a fragment's poses with the learned potential PET-MAD (81 atoms): 958 s on 16 vCPUs (Intel Xeon).", "a search for a step's saddles with the learned potential PET-MAD (82 atoms): 4,222 s on 16 vCPUs (AMD EPYC).", "rev-vdW-DF2 search for a saddle and its ends in our DFT code, with the learned potential PET-MAD choosing the steps (82 atoms): 1,632 s on 16 vCPUs (AMD EPYC).", "rev-vdW-DF2 relaxation of a slab in our DFT code (72 atoms): 37 s on 16 vCPUs (AMD EPYC).", "rev-vdW-DF2 single point on a slab in our DFT code, with a search for lower electronic states, 3 runs (72 to 82 atoms): 23 to 448 s each on 16 vCPUs (AMD EPYC, Intel Xeon).", "r²SCAN+rVV10 single point on a slab in our DFT code, with a search for lower electronic states, 2 runs (72 to 82 atoms): 120 to 296 s each on 16 vCPUs (AMD EPYC, Intel Xeon).", "optB88-vdW single point on a slab in our DFT code, with a search for lower electronic states, 2 runs (72 to 82 atoms): 48 to 62 s each on 16 vCPUs (AMD EPYC).", "RPBE single point on a slab in our DFT code, with a search for lower electronic states, 2 runs (72 to 82 atoms): 37 to 91 s each on 16 vCPUs (AMD EPYC, Intel Xeon).", "searches for saddles and their ends with a learned potential, and not DFT (82 atoms): 21 s on one shared H100.", "rev-vdW-DF2 force constants of an adsorbate by finite differences in our DFT code, 2 runs (82 atoms): 685 to 1,124 s each on 16 vCPUs (Intel Xeon)."]}